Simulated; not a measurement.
{"material": "amorphous Ga₀.₆Ta₀.₄O₁.₉ on monolayer MoSe₂", "family": "amorphous insulators on monolayer channels", "design": {"channel": "MoSe2", "host": "Ga", "guest": "Ta", "share": 0.4, "nitrogen": 0}, "what": "one periodic stack of amorphous Ga₀.₆Ta₀.₄O₁.₉ and monolayer MoSe₂, with two interfaces", "formula": "Ga26Mo12Ta18H8O88Se24", "method": "A stack is periodic, with one perfect trigonal prismatic sheet of 12 formula units between the two faces of a film of the insulator. The film was melted and quenched alone by the learned potential PET-MAD, with every mass set to 25 u, and four hydrogens on each face, which extra anions balance (two H₂O in an oxide). Restraints kept it within 21 Å, the anions apart, and each hydrogen on an anion near its face. That potential, with D3's dispersion, laid the sheet on the film and set the stack's height. Then r²SCAN+rVV10 relaxed its atoms for up to about eight steps at Γ, and r²SCAN at one other k-point lined up the sheet and the film's middle by the potentials at their atoms. The insulator's edges are medians over 6 cells of the glass alone, which PET-MAD quenched and r²SCAN relaxed. They are from PBE0 with 1/ε∞ of exact exchange, in one snapshot of PET-MAD's zero-point and 300 K vibrations. The sheet is cut from the 2H crystal, as r²SCAN+rVV10 relaxes that. Its edges are the free sheet's in HSE06, each moved as spin–orbit coupling moves r²SCAN's. The code is our DFT code, but for the crystal, the spin–orbit shifts and the glass's ε∞, which are VASP's.", "check_against_measurements": {"summary": "This method failed its check, against 20 barriers for holes by photoemission on MoS₂ and WS₂ of one or more layers. A change of insulator was 1.31 eV off (root mean square), where 0.5 was allowed and predicting no change gives 1.28. The values were 1.0 eV off, and the worst, one each of TiO₂ and ZnO, 2.5 eV. Three changes of channel on silica were 0.95 eV off, against 0.57. Six conduction edges by internal photoemission were from 0.4 eV too low to 1.4 eV too high. These figures are from before hydrogen was tethered to the anions in the melt. The channel's gap, which the barrier for electrons subtracts, is unchecked, as are the density, the permittivity and the bonds.", "properties": {}}, "caveats": ["The barriers rest on the dipoles of the film's faces, which the potential and the assumed amount of hydrogen set, and the standard errors leave that out. The potential feels no long-range field, and nothing keeps a film unpolarised. So a stack's barriers are for the film's middle, between faces whose own can differ by 2 eV. An insulator that is grown on a sheet may meet it quite differently, and its screening of the sheet's gap isn't included.", "A stack has a gap if r²SCAN gives it over 0.3 eV at its one k-point. The others are averaged in, and the mean is unsound if they are the majority.", "By our own rule, a cell is partly crystallised if its cations' strongest Bragg peak is over half a perfect crystal's. Glassy ones have 0.15 to 0.4 of it, and some lie between.", "The hybrid's gaps of these glasses can miss those of real films by about 2 eV either way. Silica's is 9.9 eV against a measured 8.9 (Afanas'ev and Stesmans, 2000).", "The quick quench leaves defects in some films, such as molecules of water, or silicon with under four anions."], "this_stack": {"electron_barrier_ev": 1.066, "hole_barrier_ev": 3.027, "r2scan_gap_at_one_k_point_ev": 2.004}, "mean_of_all_stacks": {"electron_barrier_ev": 0.911, "hole_barrier_ev": 3.182, "percent_with_a_gap": 100.0}, "partly_crystallised": false, "strongest_bragg_peak_of_the_cations": 0.15, "closest_pair_across_without_hydrogen": {"atoms": "Se–O", "angstrom": 2.92}, "hydrogens_on_no_anion": 0, "oxygens_with_two_or_more_hydrogens": 2, "quench_ps": 15.0, "structure_from_learned_potential": {"lattice_angstrom": [[11.46, 0.0, 0.0], [-5.73, 9.924, 0.0], [0.0, 0.0, 25.635]], "sites_fractional": [["Mo", 0.154, 0.6885, 0.0752], ["Se", 0.8209, 0.3564, 0.0106], ["Se", 0.8217, 0.3587, 0.1381], ["Mo", 0.3208, 0.0229, 0.0756], ["Se", 0.9886, 0.6898, 0.01], ["Se", 0.988, 0.6895, 0.1395], ["Mo", 0.1541, 0.1886, 0.0754], ["Se", 0.8209, 0.8551, 0.0108], ["Se", 0.8223, 0.8572, 0.1399], ["Mo", 0.3212, 0.5226, 0.0757], ["Se", 0.9881, 0.1892, 0.0103], ["Se", 0.9867, 0.189, 0.1393], ["Mo", 0.4879, 0.8553, 0.0754], ["Se", 0.1554, 0.5227, 0.0105], ["Se", 0.1538, 0.522, 0.1399], ["Mo", 0.4872, 0.3558, 0.0759], ["Se", 0.1548, 0.0226, 0.0108], ["Se", 0.154, 0.0223, 0.1401], ["Mo", 0.6539, 0.6901, 0.076], ["Se", 0.3211, 0.356, 0.0112], ["Se", 0.3198, 0.355, 0.1403], ["Mo", 0.8208, 0.0221, 0.075], ["Se", 0.4876, 0.6887, 0.011], ["Se", 0.4869, 0.6894, 0.1404], ["Mo", 0.654, 0.1891, 0.0751], ["Se", 0.3211, 0.8561, 0.0117], ["Se", 0.3205, 0.8555, 0.1398], ["Mo", 0.8217, 0.5247, 0.0745], ["Se", 0.4875, 0.19, 0.0109], ["Se", 0.4881, 0.1889, 0.1403], ["Mo", 0.9885, 0.856, 0.0752], ["Se", 0.6527, 0.524, 0.0118], ["Se", 0.6551, 0.523, 0.1401], ["Mo", 0.9884, 0.3564, 0.0748], ["Se", 0.6543, 0.022, 0.0108], ["Se", 0.6542, 0.0227, 0.1395], ["O", 0.2894, 0.1137, 0.7578], ["O", 0.9517, 0.7817, 0.7478], ["Ta", 0.956, 0.3958, 0.8286], ["O", 0.8371, 0.2084, 0.3419], ["Ga", 0.6609, 0.648, 0.6043], ["O", 0.3504, 0.7111, 0.6571], ["O", 0.6057, 0.6012, 0.526], ["O", 0.192, 0.8618, 0.81], ["O", 0.4276, 0.4782, 0.804], ["O", 0.5872, 0.5962, 0.3596], ["O", 0.7049, 0.6897, 0.6744], ["O", 0.5781, 0.4537, 0.4449], ["O", 0.3153, 0.6972, 0.4612], ["O", 0.7189, 0.7399, 0.7783], ["Ga", 0.9719, 0.0761, 0.4945], ["Ga", 0.3729, 0.6134, 0.7096], ["O", 0.0775, 0.2778, 0.26], ["O", 0.363, 0.8536, 0.8846], ["O", 0.6142, 0.9726, 0.52], ["O", 0.7289, 0.0395, 0.8084], ["O", 0.0617, 0.7526, 0.5408], ["O", 0.8764, 0.5005, 0.7225], ["O", 0.198, 0.8247, 0.4515], ["O", 0.4698, 0.9918, 0.7995], ["O", 0.5105, 0.9661, 0.4159], ["O", 0.6924, 0.434, 0.908], ["O", 0.8261, 0.0285, 0.444], ["O", 0.3721, 0.2457, 0.6317], ["Ta", 0.6676, 0.9407, 0.5832], ["O", 0.3732, 0.2891, 0.5262], ["Ga", 0.9277, 0.2748, 0.2786], ["Ta", 0.8109, 0.1086, 0.7367], ["O", 0.8308, 0.2945, 0.5829], ["Ta", 0.3122, 0.7729, 0.3965], ["Ga", 0.1002, 0.3481, 0.6843], ["O", 0.1381, 0.6834, 0.7283], ["O", 0.397, 0.0106, 0.6086], ["Ta", 0.1743, 0.6933, 0.5071], ["O", 0.1116, 0.7793, 0.6379], ["Ga", 0.909, 0.1255, 0.3827], ["O", 0.9434, 0.2753, 0.7756], ["O", 0.8157, 0.6953, 0.4433], ["Ga", 0.2392, 0.4191, 0.8017], ["O", 0.2211, 0.0953, 0.2846], ["O", 0.1258, 0.6537, 0.3733], ["O", 0.4573, 0.705, 0.7681], ["O", 0.1346, 0.4499, 0.8467], ["Ga", 0.1781, 0.9479, 0.3228], ["Ga", 0.7, 0.3465, 0.7276], ["Ta", 0.0216, 0.8638, 0.5849], ["O", 0.0882, 0.9195, 0.3866], ["O", 0.8505, 0.6751, 0.3387], ["Ga", 0.5381, 0.0955, 0.6682], ["Ga", 0.6685, 0.0451, 0.456], ["O", 0.3818, 0.9541, 0.7002], ["Ga", 0.1825, 0.2891, 0.4069], ["O", 0.4938, 0.2568, 0.8393], ["O", 0.6125, 0.4698, 0.6111], ["O", 0.1724, 0.232, 0.7021], ["O", 0.1374, 0.1483, 0.4562], ["O", 0.8151, 0.9355, 0.3413], ["Ta", 0.0044, 0.588, 0.6672], ["O", 0.3806, 0.6785, 0.3613], ["Ga", 0.941, 0.2235, 0.5945], ["Ga", 0.4562, 0.0797, 0.3817], ["O", 0.6752, 0.1578, 0.7267], ["O", 0.9776, 0.5749, 0.8299], ["O", 0.0874, 0.7783, 0.2893], ["Ga", 0.1287, 0.1221, 0.7597], ["Ga", 0.7536, 0.2882, 0.3802], ["O", 0.0639, 0.1413, 0.3591], ["Ta", 0.8315, 0.836, 0.7118], ["Ta", 0.0472, 0.713, 0.7801], ["O", 0.7352, 0.9356, 0.7048], ["O", 0.2891, 0.0206, 0.5141], ["O", 0.6039, 0.1092, 0.8938], ["Ta", 0.4388, 0.4576, 0.4989], ["O", 0.3236, 0.9227, 0.3485], ["O", 0.0747, 0.4828, 0.6499], ["Ta", 0.5722, 0.9682, 0.8468], ["O", 0.59, 0.2232, 0.3523], ["O", 0.2195, 0.2516, 0.8102], ["Ga", 0.3748, 0.6322, 0.597], ["Ta", 0.3789, 0.1409, 0.5666], ["O", 0.2104, 0.4716, 0.7366], ["O", 0.9503, 0.8887, 0.6519], ["Ga", 0.2984, 0.8391, 0.6391], ["Ga", 0.167, 0.2153, 0.2996], ["O", 0.5718, 0.7512, 0.5953], ["Ga", 0.956, 0.338, 0.4744], ["O", 0.0465, 0.5145, 0.4956], ["O", 0.8541, 0.0297, 0.5826], ["Ga", 0.328, 0.9791, 0.7638], ["O", 0.8509, 0.3144, 0.8848], ["O", 0.8294, 0.746, 0.5694], ["Ta", 0.9827, 0.6286, 0.3292], ["O", 0.7696, 0.2361, 0.4484], ["O", 0.6136, 0.6015, 0.8802], ["O", 0.4171, 0.5204, 0.6606], ["Ga", 0.4055, 0.2962, 0.7887], ["O", 0.1665, 0.0476, 0.5961], ["O", 0.1217, 0.297, 0.6128], ["Ta", 0.6564, 0.2874, 0.8661], ["Ga", 0.4917, 0.4048, 0.6661], ["O", 0.747, 0.3459, 0.8013], ["O", 0.2845, 0.3656, 0.3438], ["O", 0.7873, 0.2215, 0.2346], ["Ga", 0.4083, 0.5333, 0.3691], ["O", 0.9447, 0.4727, 0.2824], ["O", 0.5641, 0.2289, 0.5541], ["O", 0.3384, 0.1148, 0.4179], ["O", 0.9784, 0.2283, 0.521], ["O", 0.5386, 0.3679, 0.733], ["O", 0.5651, 0.8012, 0.8633], ["O", 0.3386, 0.4503, 0.4368], ["O", 0.6227, 0.0206, 0.6327], ["O", 0.8219, 0.471, 0.3812], ["O", 0.284, 0.7271, 0.5673], ["O", 0.7766, 0.4787, 0.5232], ["O", 0.0146, 0.9444, 0.5127], ["O", 0.6343, 0.283, 0.6573], ["O", 0.0313, 0.309, 0.4162], ["Ga", 0.1923, 0.1936, 0.6348], ["O", 0.8688, 0.542, 0.6197], ["O", 0.9171, 0.2096, 0.6763], ["Ta", 0.5642, 0.6703, 0.8158], ["O", 0.3511, 0.5171, 0.5449], ["Ta", 0.7104, 0.5608, 0.3959], ["O", 0.9478, 0.0244, 0.7533], ["Ta", 0.1776, 0.9963, 0.4496], ["Ga", 0.7782, 0.6338, 0.5098], ["Ta", 0.7262, 0.377, 0.5846], ["H", 0.8799, 0.4505, 0.2544], ["H", 0.7056, 0.1755, 0.2548], ["H", 0.7257, 0.8616, 0.3489], ["H", 0.8741, 0.8982, 0.3466], ["H", 0.2931, 0.8596, 0.8649], ["H", 0.6584, 0.4973, 0.8976], ["H", 0.3445, 0.852, 0.9217], ["H", 0.6304, 0.6553, 0.9111]]}, "structure_after_r2scan": {"lattice_angstrom": [[11.46, 0.0, 0.0], [-5.73, 9.924, 0.0], [0.0, 0.0, 25.635]], "sites_fractional": [["Mo", 0.0488, 0.6262, 0.0732], ["Se", 0.7152, 0.2925, 0.0082], ["Se", 0.7138, 0.2947, 0.1365], ["Mo", 0.2155, 0.9605, 0.0729], ["Se", 0.8839, 0.6279, 0.0079], ["Se", 0.8812, 0.6259, 0.1375], ["Mo", 0.0489, 0.1267, 0.0725], ["Se", 0.716, 0.7932, 0.0079], ["Se", 0.7159, 0.7936, 0.1375], ["Mo", 0.2153, 0.46, 0.0734], ["Se", 0.8821, 0.1271, 0.0076], ["Se", 0.8832, 0.1266, 0.1375], ["Mo", 0.3826, 0.7931, 0.0735], ["Se", 0.0487, 0.4597, 0.0084], ["Se", 0.0477, 0.459, 0.1383], ["Mo", 0.3822, 0.2935, 0.0724], ["Se", 0.0493, 0.9603, 0.0078], ["Se", 0.0492, 0.9608, 0.1378], ["Mo", 0.5484, 0.6266, 0.0729], ["Se", 0.2154, 0.2943, 0.0079], ["Se", 0.2159, 0.2926, 0.1376], ["Mo", 0.7162, 0.9605, 0.0727], ["Se", 0.3815, 0.6265, 0.0082], ["Se", 0.3824, 0.6264, 0.1382], ["Mo", 0.5479, 0.1262, 0.0725], ["Se", 0.216, 0.7931, 0.0086], ["Se", 0.2156, 0.7939, 0.138], ["Mo", 0.715, 0.4609, 0.0719], ["Se", 0.3819, 0.1265, 0.0076], ["Se", 0.3819, 0.127, 0.1376], ["Mo", 0.8831, 0.7939, 0.0728], ["Se", 0.548, 0.4606, 0.0076], ["Se", 0.5489, 0.4598, 0.1374], ["Mo", 0.8817, 0.2928, 0.073], ["Se", 0.5485, 0.9589, 0.0084], ["Se", 0.5501, 0.9612, 0.1379], ["O", 0.3193, 0.1284, 0.7577], ["O", 0.9795, 0.7935, 0.7476], ["Ta", 0.9838, 0.41, 0.829], ["O", 0.8601, 0.2298, 0.3436], ["Ga", 0.6854, 0.6617, 0.6051], ["O", 0.3781, 0.7247, 0.6577], ["O", 0.6301, 0.6139, 0.5274], ["O", 0.2215, 0.879, 0.8111], ["O", 0.4574, 0.4921, 0.8047], ["O", 0.6096, 0.6118, 0.3606], ["O", 0.7348, 0.7061, 0.6744], ["O", 0.6029, 0.4697, 0.4458], ["O", 0.3432, 0.7174, 0.4615], ["O", 0.7487, 0.7561, 0.7788], ["Ga", 0.9967, 0.0923, 0.4949], ["Ga", 0.404, 0.6277, 0.71], ["O", 0.0911, 0.2896, 0.2606], ["O", 0.391, 0.8602, 0.8855], ["O", 0.6435, 0.9883, 0.5212], ["O", 0.7576, 0.0537, 0.8087], ["O", 0.0885, 0.7689, 0.5415], ["O", 0.9047, 0.5129, 0.7232], ["O", 0.2226, 0.8413, 0.452], ["O", 0.4984, 0.0046, 0.8014], ["O", 0.5369, 0.986, 0.417], ["O", 0.7184, 0.4507, 0.9074], ["O", 0.8516, 0.0469, 0.4446], ["O", 0.4016, 0.26, 0.6325], ["Ta", 0.6972, 0.9562, 0.584], ["O", 0.3992, 0.3041, 0.5273], ["Ga", 0.9435, 0.2919, 0.2785], ["Ta", 0.839, 0.1228, 0.7374], ["O", 0.8596, 0.3105, 0.5829], ["Ta", 0.3374, 0.7916, 0.3964], ["Ga", 0.1277, 0.3625, 0.6856], ["O", 0.1673, 0.6996, 0.7291], ["O", 0.4243, 0.0253, 0.6098], ["Ta", 0.202, 0.7105, 0.5075], ["O", 0.1403, 0.7959, 0.6388], ["Ga", 0.9329, 0.1453, 0.3831], ["O", 0.9732, 0.2887, 0.7756], ["O", 0.8367, 0.7127, 0.4442], ["Ga", 0.2691, 0.4338, 0.8026], ["O", 0.244, 0.1141, 0.2859], ["O", 0.1523, 0.6718, 0.3739], ["O", 0.4871, 0.7196, 0.7687], ["O", 0.1631, 0.4645, 0.8464], ["Ga", 0.2029, 0.9673, 0.3237], ["Ga", 0.7288, 0.3597, 0.7294], ["Ta", 0.0483, 0.88, 0.5856], ["O", 0.1124, 0.9347, 0.3876], ["O", 0.8718, 0.6909, 0.3392], ["Ga", 0.5672, 0.111, 0.6688], ["Ga", 0.6944, 0.0629, 0.4573], ["O", 0.4128, 0.9687, 0.7017], ["Ga", 0.206, 0.3042, 0.407], ["O", 0.5241, 0.2691, 0.8394], ["O", 0.6427, 0.4849, 0.6122], ["O", 0.199, 0.245, 0.7024], ["O", 0.1615, 0.1642, 0.4568], ["O", 0.8358, 0.9558, 0.3411], ["Ta", 0.0325, 0.6033, 0.6684], ["O", 0.4063, 0.6967, 0.3619], ["Ga", 0.9693, 0.2389, 0.5956], ["Ga", 0.4812, 0.0995, 0.3836], ["O", 0.7023, 0.1709, 0.7274], ["O", 0.0074, 0.5894, 0.8303], ["O", 0.1104, 0.7975, 0.2913], ["Ga", 0.1576, 0.1356, 0.7601], ["Ga", 0.7788, 0.3084, 0.3832], ["O", 0.0863, 0.1575, 0.3596], ["Ta", 0.8603, 0.8512, 0.7127], ["Ta", 0.0774, 0.7293, 0.7814], ["O", 0.7645, 0.9513, 0.7039], ["O", 0.3161, 0.0361, 0.5146], ["O", 0.6349, 0.1228, 0.8945], ["Ta", 0.4635, 0.4715, 0.4992], ["O", 0.3497, 0.9426, 0.3496], ["O", 0.1026, 0.4981, 0.6515], ["Ta", 0.6018, 0.9814, 0.8483], ["O", 0.6146, 0.2478, 0.3563], ["O", 0.2487, 0.2658, 0.8102], ["Ga", 0.4018, 0.6522, 0.5957], ["Ta", 0.4076, 0.1559, 0.5673], ["O", 0.2414, 0.486, 0.737], ["O", 0.9804, 0.9046, 0.6528], ["Ga", 0.3264, 0.8547, 0.6415], ["Ga", 0.1859, 0.2321, 0.2993], ["O", 0.598, 0.7664, 0.5959], ["Ga", 0.9822, 0.3548, 0.4761], ["O", 0.0743, 0.5318, 0.4965], ["O", 0.8839, 0.0448, 0.5828], ["Ga", 0.3584, 0.9944, 0.7654], ["O", 0.8812, 0.3322, 0.8861], ["O", 0.8556, 0.7619, 0.57], ["Ta", 0.0073, 0.6472, 0.3305], ["O", 0.7952, 0.2542, 0.451], ["O", 0.6424, 0.615, 0.881], ["O", 0.4499, 0.5343, 0.6624], ["Ga", 0.4343, 0.3096, 0.7901], ["O", 0.1937, 0.0641, 0.5959], ["O", 0.1505, 0.3134, 0.6139], ["Ta", 0.6864, 0.3027, 0.868], ["Ga", 0.5225, 0.4185, 0.6675], ["O", 0.7763, 0.3592, 0.8026], ["O", 0.3049, 0.3833, 0.3433], ["O", 0.8044, 0.2358, 0.2345], ["Ga", 0.4303, 0.549, 0.3691], ["O", 0.973, 0.4952, 0.2826], ["O", 0.5925, 0.2442, 0.5543], ["O", 0.3612, 0.1326, 0.4191], ["O", 0.0073, 0.2459, 0.5221], ["O", 0.5681, 0.381, 0.7342], ["O", 0.5965, 0.8146, 0.8643], ["O", 0.3635, 0.4652, 0.4368], ["O", 0.653, 0.0393, 0.6323], ["O", 0.8511, 0.4917, 0.3837], ["O", 0.3128, 0.7453, 0.5675], ["O", 0.804, 0.4951, 0.5238], ["O", 0.0402, 0.9604, 0.5131], ["O", 0.6644, 0.2987, 0.658], ["O", 0.056, 0.3256, 0.4176], ["Ga", 0.2223, 0.2105, 0.6351], ["O", 0.8992, 0.5578, 0.6199], ["O", 0.9441, 0.2245, 0.6765], ["Ta", 0.5941, 0.6848, 0.8165], ["O", 0.3768, 0.5332, 0.5451], ["Ta", 0.7344, 0.578, 0.3964], ["O", 0.9761, 0.0375, 0.754], ["Ta", 0.2011, 0.0114, 0.4508], ["Ga", 0.8031, 0.6493, 0.5105], ["Ta", 0.7548, 0.393, 0.5852], ["H", 0.9613, 0.5087, 0.246], ["H", 0.7248, 0.22, 0.2532], ["H", 0.7434, 0.8843, 0.3454], ["H", 0.8901, 0.9139, 0.3477], ["H", 0.3207, 0.8696, 0.8678], ["H", 0.6846, 0.5148, 0.8965], ["H", 0.3611, 0.8278, 0.9207], ["H", 0.6585, 0.669, 0.912]]}, "definitions": "The barrier for holes is the channel's valence edge less the insulator's, and that for electrons is the insulator's conduction edge less the channel's. By our own rule, the glass's valence edge passes over one filled level for every 20 anions, which in oxides usually puts it 0.2 to 0.7 eV under the highest, and with nitrogen can put it further. Its conduction edge passes over up to as many empty levels that are spread over fewer than ten atoms.", "run_times": ["r²SCAN and HSE06 on the channel in our DFT code, 2 runs (3 to 12 atoms): 10 to 58 s each on 16 vCPUs (AMD EPYC).", "melt, quench and vibrations of the glass with PET-MAD, 6 runs (110 atoms): 1,133 to 1,298 s each on 4 vCPUs (Intel Xeon).", "r²SCAN relaxation of the glass in our DFT code, 6 runs (110 atoms): 248 to 396 s each on 16 vCPUs (AMD EPYC, Intel Xeon).", "levels of the glass in our DFT code, once with HSE06 and twice with dielectric-dependent PBE0, 6 runs (110 atoms): 344 to 570 s each on 16 vCPUs (AMD EPYC).", "melt and quench of the film with PET-MAD, 16 runs (140 atoms): 1,173 to 3,253 s each on 4 vCPUs (AMD EPYC, Intel Xeon).", "relaxation of the sheet on the film with PET-MAD and D3, 16 runs (176 atoms): 311 to 1,115 s each on 4 vCPUs (AMD EPYC, Intel Xeon).", "r²SCAN+rVV10 relaxation of the stack in our DFT code, 16 runs (176 atoms): 82 to 268 s each on 16 vCPUs (AMD EPYC, Intel Xeon)."]}